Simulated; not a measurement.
{"series": "A molecule breaks one of a surface atom's bonds (the etchant: HF; the proton's relay: none; the surface: β-Si₃N₄(0001) with 6.0 NH₂ and 6.0 NH per nm²; the site: 1; the atom's end groups at first: (OH); the kind of bond: one to the solid; the earlier steps' gas: H₂O)", "what_changes": "the number of earlier steps on that atom, and where an atom has unlike bonds the one that breaks", "about": "These values are gathered from the members' own records, and the series may have further members that aren't given here. A pair of members is compared in the methods that have both. The methods disagree on it if two put it in opposite orders, each by more than any stated margin, and it's otherwise too close to tell if one is within that margin. Signs are counted likewise. A percentage is null where the mean size is within the margin. Agreement between methods doesn't show that they're right.", "quantities": [{"quantity": "the barrier from the lowest earlier minimum on the surface to the saddle, in eV", "methods_and_checks": [{"for": ["0, (*N)₂(*NH)Si(OH), bond to *N (a back bond)"], "about": "Plane-wave PAW DFT on slabs in VASP 6.6.1, with no zero-point terms. A learned potential proposed the structures, r²SCAN+rVV10 converged them, and any other method is a single point on those. Where 17 saddles from the same search were set against experiments, mostly for small molecules on silicon and metals, r²SCAN+rVV10's energy from the gas was off by 0.38 eV on average (70% of their mean size), and too low in 16. Against seven measured activation energies of eliminations from silanes, halodisilanes and germanes in the gas, r²SCAN+rVV10 with zero-point terms was off by 0.18 eV on average (8%), and missed our mark on the changes between like reactions (0.28 eV off, or about 100% of their mean size). On those molecules ωB97M-V (7%) and CCSD(T) (5%) met our marks. The highest step of one atom's removal didn't predict the measured activation energies of eight whole etches of Si and SiO₂, and missed our mark. Three of those, all by halogens or their atoms, had a stage for which no path to a stable product was found, and the other five were off by 0.8 eV on average (about 80%). These checks, and any counts of repeated searches, are from calculations in our DFT code, another code. The quickest 26 of 28 steps that were searched afresh in both codes had the same sort of outcome, though in one a search found only a part of the path. Their r²SCAN+rVV10 barriers and other energies differed by a mean 0.018 eV (under 2%), and by at most 0.05 eV but for two reaction energies (0.13 and 0.28 eV), whose searches probably found different products. The other 2 weren't compared. RPBE has no dispersion term, so can put a state that dispersion binds, as it does a large adsorbed molecule, far too high. The methods' agreement is therefore also counted without it."}, {"for": ["0, (*N)₂(*NH)Si(OH), bond to *NH (a back bond)", "1, (*N)₂Si(OH)₂, bond to *N (a back bond)"], "about": "Plane-wave PAW DFT on slabs in VASP 6.6.1, with no zero-point terms. A learned potential proposed the structures, r²SCAN+rVV10 converged them, and any other method is a single point on those. Where 17 saddles from the same search were set against experiments, mostly for small molecules on silicon and metals, r²SCAN+rVV10's energy from the gas was off by 0.38 eV on average (70% of their mean size), and too low in 16. Against seven measured activation energies of eliminations from silanes, halodisilanes and germanes in the gas, r²SCAN+rVV10 with zero-point terms was off by 0.18 eV on average (8%), and missed our mark on the changes between like reactions (0.28 eV off, or about 100% of their mean size). On those molecules ωB97M-V (7%) and CCSD(T) (5%) met our marks. The highest step of one atom's removal didn't predict the measured activation energies of eight whole etches of Si and SiO₂, and missed our mark. Three of those, all by halogens or their atoms, had a stage for which no path to a stable product was found, and the other five were off by 0.8 eV on average (about 80%). These checks, and any counts of repeated searches, are from calculations in our DFT code, another code. The quickest 26 of 28 steps that were searched afresh in both codes had the same sort of outcome, though in one a search found only a part of the path. Their r²SCAN+rVV10 barriers and other energies differed by a mean 0.018 eV (under 2%), and by at most 0.05 eV but for two reaction energies (0.13 and 0.28 eV), whose searches probably found different products. The other 2 weren't compared. RPBE has no dispersion term, so can put a state that dispersion binds, as it does a large adsorbed molecule, far too high. The methods' agreement is therefore also counted without it. A value “on a cluster” is a hybrid's on the slab, corrected to the named method on a cluster that is cut from it, and so isn't independent of that hybrid's."}], "members": [{"member": "0, (*N)₂(*NH)Si(OH), bond to *N (a back bond)", "note": "Its own record lists a doubt. A proton is held on the way by the surface's own N and O, so the surface helps this path as a base or a relay would. The proton goes by way of an OH on the reacting atom itself, while a neighbouring NH holds that OH's own proton. ", "r²SCAN+rVV10": 1.6, "HSE06-D3(BJ)": 1.73, "rev-vdW-DF2": 1.66, "RPBE": 1.8}, {"member": "0, (*N)₂(*NH)Si(OH), bond to *NH (a back bond)", "note": "Its own record lists a doubt. The bond may stay as a dative one, so this is an addition across it.", "r²SCAN+rVV10": 1.26, "CCSD(T) on a cluster": 1.44, "HSE06-D3(BJ)": 1.42, "rev-vdW-DF2": 1.27, "RPBE": 1.64, "ωB97M-V on a cluster": 1.35}, {"member": "1, (*N)₂Si(OH)₂, bond to *N (a back bond)", "note": "Its own record lists a doubt. DFT also followed a path whose top lies 0.77 eV lower. It was passed over for a side reaction or for its product, so there may be an easier way. In its product the site's dative bond has parted too. The last earlier step costs about 1 eV or more in r²SCAN+rVV10, and the values here include the relief of any strain that it left.", "r²SCAN+rVV10": 1.23, "CCSD(T) on a cluster": 1.43, "HSE06-D3(BJ)": 1.41, "rev-vdW-DF2": 1.29, "RPBE": 1.59, "ωB97M-V on a cluster": 1.37}], "agreement": {"margin": 0.03, "all methods but RPBE and CCSD(T) on a cluster and ωB97M-V on a cluster": {"on_each_member's_sign": {"agree": 3, "disagree": 0}, "on_each_pair's_order": {"agree": 2, "disagree": 0, "too_close_to_tell": 1}}, "all methods": {"on_each_member's_sign": {"agree": 3, "disagree": 0}, "on_each_pair's_order": {"agree": 2, "disagree": 0, "too_close_to_tell": 1}}, "HSE06-D3(BJ) against r²SCAN+rVV10": {"on_each_member's_sign": {"agree": 3, "disagree": 0}, "on_each_pair's_order": {"agree": 2, "disagree": 0, "too_close_to_tell": 1}, "mean_difference": 0.157, "mean_absolute_difference_as_percent_of_the_mean_size": 11.5, "mean_absolute_difference_in_changes_between_members_as_percent_of_their_mean_size": 13.5}, "rev-vdW-DF2 against r²SCAN+rVV10": {"on_each_member's_sign": {"agree": 3, "disagree": 0}, "on_each_pair's_order": {"agree": 2, "disagree": 0, "too_close_to_tell": 1}, "mean_difference": 0.0433, "mean_absolute_difference_as_percent_of_the_mean_size": 3.2, "mean_absolute_difference_in_changes_between_members_as_percent_of_their_mean_size": 13.5}, "RPBE against r²SCAN+rVV10": {"on_each_member's_sign": {"agree": 3, "disagree": 0}, "on_each_pair's_order": {"agree": 2, "disagree": 0, "too_close_to_tell": 1}, "mean_difference": 0.313, "mean_absolute_difference_as_percent_of_the_mean_size": 23.0, "mean_absolute_difference_in_changes_between_members_as_percent_of_their_mean_size": 48.6}, "CCSD(T) on a cluster against r²SCAN+rVV10": {"on_each_member's_sign": {"agree": 2, "disagree": 0}, "on_each_pair's_order": {"agree": 0, "disagree": 0, "too_close_to_tell": 1}, "mean_difference": 0.19, "mean_absolute_difference_as_percent_of_the_mean_size": 15.3, "mean_absolute_difference_in_changes_between_members_as_percent_of_their_mean_size": 66.7}, "ωB97M-V on a cluster against r²SCAN+rVV10": {"on_each_member's_sign": {"agree": 2, "disagree": 0}, "on_each_pair's_order": {"agree": 0, "disagree": 0, "too_close_to_tell": 1}, "mean_difference": 0.115, "mean_absolute_difference_as_percent_of_the_mean_size": 9.2, "mean_absolute_difference_in_changes_between_members_as_percent_of_their_mean_size": 166.7}}}, {"quantity": "the largest rise on the whole way from the reactants to the products, any desorption included, in eV", "methods_and_checks": [{"for": ["0, (*N)₂(*NH)Si(OH), bond to *N (a back bond)"], "about": "Plane-wave PAW DFT on slabs in VASP 6.6.1, with no zero-point terms. A learned potential proposed the structures, r²SCAN+rVV10 converged them, and any other method is a single point on those. Where 17 saddles from the same search were set against experiments, mostly for small molecules on silicon and metals, r²SCAN+rVV10's energy from the gas was off by 0.38 eV on average (70% of their mean size), and too low in 16. Against seven measured activation energies of eliminations from silanes, halodisilanes and germanes in the gas, r²SCAN+rVV10 with zero-point terms was off by 0.18 eV on average (8%), and missed our mark on the changes between like reactions (0.28 eV off, or about 100% of their mean size). On those molecules ωB97M-V (7%) and CCSD(T) (5%) met our marks. The highest step of one atom's removal didn't predict the measured activation energies of eight whole etches of Si and SiO₂, and missed our mark. Three of those, all by halogens or their atoms, had a stage for which no path to a stable product was found, and the other five were off by 0.8 eV on average (about 80%). These checks, and any counts of repeated searches, are from calculations in our DFT code, another code. The quickest 26 of 28 steps that were searched afresh in both codes had the same sort of outcome, though in one a search found only a part of the path. Their r²SCAN+rVV10 barriers and other energies differed by a mean 0.018 eV (under 2%), and by at most 0.05 eV but for two reaction energies (0.13 and 0.28 eV), whose searches probably found different products. The other 2 weren't compared. RPBE has no dispersion term, so can put a state that dispersion binds, as it does a large adsorbed molecule, far too high. The methods' agreement is therefore also counted without it."}, {"for": ["0, (*N)₂(*NH)Si(OH), bond to *NH (a back bond)", "1, (*N)₂Si(OH)₂, bond to *N (a back bond)"], "about": "Plane-wave PAW DFT on slabs in VASP 6.6.1, with no zero-point terms. A learned potential proposed the structures, r²SCAN+rVV10 converged them, and any other method is a single point on those. Where 17 saddles from the same search were set against experiments, mostly for small molecules on silicon and metals, r²SCAN+rVV10's energy from the gas was off by 0.38 eV on average (70% of their mean size), and too low in 16. Against seven measured activation energies of eliminations from silanes, halodisilanes and germanes in the gas, r²SCAN+rVV10 with zero-point terms was off by 0.18 eV on average (8%), and missed our mark on the changes between like reactions (0.28 eV off, or about 100% of their mean size). On those molecules ωB97M-V (7%) and CCSD(T) (5%) met our marks. The highest step of one atom's removal didn't predict the measured activation energies of eight whole etches of Si and SiO₂, and missed our mark. Three of those, all by halogens or their atoms, had a stage for which no path to a stable product was found, and the other five were off by 0.8 eV on average (about 80%). These checks, and any counts of repeated searches, are from calculations in our DFT code, another code. The quickest 26 of 28 steps that were searched afresh in both codes had the same sort of outcome, though in one a search found only a part of the path. Their r²SCAN+rVV10 barriers and other energies differed by a mean 0.018 eV (under 2%), and by at most 0.05 eV but for two reaction energies (0.13 and 0.28 eV), whose searches probably found different products. The other 2 weren't compared. RPBE has no dispersion term, so can put a state that dispersion binds, as it does a large adsorbed molecule, far too high. The methods' agreement is therefore also counted without it. A value “on a cluster” is a hybrid's on the slab, corrected to the named method on a cluster that is cut from it, and so isn't independent of that hybrid's."}], "members": [{"member": "0, (*N)₂(*NH)Si(OH), bond to *N (a back bond)", "note": "Its own record lists a doubt. A proton is held on the way by the surface's own N and O, so the surface helps this path as a base or a relay would. The proton goes by way of an OH on the reacting atom itself, while a neighbouring NH holds that OH's own proton. ", "r²SCAN+rVV10": 1.6, "HSE06-D3(BJ)": 1.73, "rev-vdW-DF2": 1.66, "RPBE": 1.8}, {"member": "0, (*N)₂(*NH)Si(OH), bond to *NH (a back bond)", "note": "Its own record lists a doubt. The bond may stay as a dative one, so this is an addition across it.", "r²SCAN+rVV10": 1.26, "CCSD(T) on a cluster": 1.44, "HSE06-D3(BJ)": 1.42, "rev-vdW-DF2": 1.27, "RPBE": 1.64, "ωB97M-V on a cluster": 1.35}, {"member": "1, (*N)₂Si(OH)₂, bond to *N (a back bond)", "note": "Its own record lists a doubt. In its product the site's dative bond has parted too. The last earlier step costs about 1 eV or more in r²SCAN+rVV10, and the values here include the relief of any strain that it left.", "r²SCAN+rVV10": 1.23, "CCSD(T) on a cluster": 1.43, "HSE06-D3(BJ)": 1.41, "rev-vdW-DF2": 1.29, "RPBE": 1.59, "ωB97M-V on a cluster": 1.37}], "agreement": {"margin": 0.03, "all methods but RPBE and CCSD(T) on a cluster and ωB97M-V on a cluster": {"on_each_member's_sign": {"agree": 3, "disagree": 0}, "on_each_pair's_order": {"agree": 2, "disagree": 0, "too_close_to_tell": 1}}, "all methods": {"on_each_member's_sign": {"agree": 3, "disagree": 0}, "on_each_pair's_order": {"agree": 2, "disagree": 0, "too_close_to_tell": 1}}, "HSE06-D3(BJ) against r²SCAN+rVV10": {"on_each_member's_sign": {"agree": 3, "disagree": 0}, "on_each_pair's_order": {"agree": 2, "disagree": 0, "too_close_to_tell": 1}, "mean_difference": 0.157, "mean_absolute_difference_as_percent_of_the_mean_size": 11.5, "mean_absolute_difference_in_changes_between_members_as_percent_of_their_mean_size": 13.5}, "rev-vdW-DF2 against r²SCAN+rVV10": {"on_each_member's_sign": {"agree": 3, "disagree": 0}, "on_each_pair's_order": {"agree": 2, "disagree": 0, "too_close_to_tell": 1}, "mean_difference": 0.0433, "mean_absolute_difference_as_percent_of_the_mean_size": 3.2, "mean_absolute_difference_in_changes_between_members_as_percent_of_their_mean_size": 13.5}, "RPBE against r²SCAN+rVV10": {"on_each_member's_sign": {"agree": 3, "disagree": 0}, "on_each_pair's_order": {"agree": 2, "disagree": 0, "too_close_to_tell": 1}, "mean_difference": 0.313, "mean_absolute_difference_as_percent_of_the_mean_size": 23.0, "mean_absolute_difference_in_changes_between_members_as_percent_of_their_mean_size": 48.6}, "CCSD(T) on a cluster against r²SCAN+rVV10": {"on_each_member's_sign": {"agree": 2, "disagree": 0}, "on_each_pair's_order": {"agree": 0, "disagree": 0, "too_close_to_tell": 1}, "mean_difference": 0.19, "mean_absolute_difference_as_percent_of_the_mean_size": 15.3, "mean_absolute_difference_in_changes_between_members_as_percent_of_their_mean_size": 66.7}, "ωB97M-V on a cluster against r²SCAN+rVV10": {"on_each_member's_sign": {"agree": 2, "disagree": 0}, "on_each_pair's_order": {"agree": 0, "disagree": 0, "too_close_to_tell": 1}, "mean_difference": 0.115, "mean_absolute_difference_as_percent_of_the_mean_size": 9.2, "mean_absolute_difference_in_changes_between_members_as_percent_of_their_mean_size": 166.7}}}, {"quantity": "the saddle's energy from the gas, in eV", "methods_and_checks": [{"for": ["0, (*N)₂(*NH)Si(OH), bond to *N (a back bond)"], "about": "Plane-wave PAW DFT on slabs in VASP 6.6.1, with no zero-point terms. A learned potential proposed the structures, r²SCAN+rVV10 converged them, and any other method is a single point on those. Where 17 saddles from the same search were set against experiments, mostly for small molecules on silicon and metals, r²SCAN+rVV10's energy from the gas was off by 0.38 eV on average (70% of their mean size), and too low in 16. Against seven measured activation energies of eliminations from silanes, halodisilanes and germanes in the gas, r²SCAN+rVV10 with zero-point terms was off by 0.18 eV on average (8%), and missed our mark on the changes between like reactions (0.28 eV off, or about 100% of their mean size). On those molecules ωB97M-V (7%) and CCSD(T) (5%) met our marks. The highest step of one atom's removal didn't predict the measured activation energies of eight whole etches of Si and SiO₂, and missed our mark. Three of those, all by halogens or their atoms, had a stage for which no path to a stable product was found, and the other five were off by 0.8 eV on average (about 80%). These checks, and any counts of repeated searches, are from calculations in our DFT code, another code. The quickest 26 of 28 steps that were searched afresh in both codes had the same sort of outcome, though in one a search found only a part of the path. Their r²SCAN+rVV10 barriers and other energies differed by a mean 0.018 eV (under 2%), and by at most 0.05 eV but for two reaction energies (0.13 and 0.28 eV), whose searches probably found different products. The other 2 weren't compared. RPBE has no dispersion term, so can put a state that dispersion binds, as it does a large adsorbed molecule, far too high. The methods' agreement is therefore also counted without it."}, {"for": ["0, (*N)₂(*NH)Si(OH), bond to *NH (a back bond)", "1, (*N)₂Si(OH)₂, bond to *N (a back bond)"], "about": "Plane-wave PAW DFT on slabs in VASP 6.6.1, with no zero-point terms. A learned potential proposed the structures, r²SCAN+rVV10 converged them, and any other method is a single point on those. Where 17 saddles from the same search were set against experiments, mostly for small molecules on silicon and metals, r²SCAN+rVV10's energy from the gas was off by 0.38 eV on average (70% of their mean size), and too low in 16. Against seven measured activation energies of eliminations from silanes, halodisilanes and germanes in the gas, r²SCAN+rVV10 with zero-point terms was off by 0.18 eV on average (8%), and missed our mark on the changes between like reactions (0.28 eV off, or about 100% of their mean size). On those molecules ωB97M-V (7%) and CCSD(T) (5%) met our marks. The highest step of one atom's removal didn't predict the measured activation energies of eight whole etches of Si and SiO₂, and missed our mark. Three of those, all by halogens or their atoms, had a stage for which no path to a stable product was found, and the other five were off by 0.8 eV on average (about 80%). These checks, and any counts of repeated searches, are from calculations in our DFT code, another code. The quickest 26 of 28 steps that were searched afresh in both codes had the same sort of outcome, though in one a search found only a part of the path. Their r²SCAN+rVV10 barriers and other energies differed by a mean 0.018 eV (under 2%), and by at most 0.05 eV but for two reaction energies (0.13 and 0.28 eV), whose searches probably found different products. The other 2 weren't compared. RPBE has no dispersion term, so can put a state that dispersion binds, as it does a large adsorbed molecule, far too high. The methods' agreement is therefore also counted without it. A value “on a cluster” is a hybrid's on the slab, corrected to the named method on a cluster that is cut from it, and so isn't independent of that hybrid's."}], "members": [{"member": "0, (*N)₂(*NH)Si(OH), bond to *N (a back bond)", "note": "Its own record lists a doubt. A proton is held on the way by the surface's own N and O, so the surface helps this path as a base or a relay would. The proton goes by way of an OH on the reacting atom itself, while a neighbouring NH holds that OH's own proton. ", "r²SCAN+rVV10": 0.86, "HSE06-D3(BJ)": 1.06, "rev-vdW-DF2": 0.98, "RPBE": 1.36}, {"member": "0, (*N)₂(*NH)Si(OH), bond to *NH (a back bond)", "note": "Its own record lists a doubt. The bond may stay as a dative one, so this is an addition across it.", "r²SCAN+rVV10": 0.53, "CCSD(T) on a cluster": 0.83, "HSE06-D3(BJ)": 0.74, "rev-vdW-DF2": 0.58, "RPBE": 1.2, "ωB97M-V on a cluster": 0.7}, {"member": "1, (*N)₂Si(OH)₂, bond to *N (a back bond)", "note": "Its own record lists a doubt. In its product the site's dative bond has parted too. The last earlier step costs about 1 eV or more in r²SCAN+rVV10, and the values here include the relief of any strain that it left.", "r²SCAN+rVV10": 0.38, "CCSD(T) on a cluster": 0.71, "HSE06-D3(BJ)": 0.61, "rev-vdW-DF2": 0.48, "RPBE": 1.05, "ωB97M-V on a cluster": 0.61}], "agreement": {"margin": 0.03, "all methods but RPBE and CCSD(T) on a cluster and ωB97M-V on a cluster": {"on_each_member's_sign": {"agree": 3, "disagree": 0}, "on_each_pair's_order": {"agree": 3, "disagree": 0}}, "all methods": {"on_each_member's_sign": {"agree": 3, "disagree": 0}, "on_each_pair's_order": {"agree": 3, "disagree": 0}}, "HSE06-D3(BJ) against r²SCAN+rVV10": {"on_each_member's_sign": {"agree": 3, "disagree": 0}, "on_each_pair's_order": {"agree": 3, "disagree": 0}, "mean_difference": 0.213, "mean_absolute_difference_as_percent_of_the_mean_size": 36.2, "mean_absolute_difference_in_changes_between_members_as_percent_of_their_mean_size": 6.2}, "rev-vdW-DF2 against r²SCAN+rVV10": {"on_each_member's_sign": {"agree": 3, "disagree": 0}, "on_each_pair's_order": {"agree": 3, "disagree": 0}, "mean_difference": 0.09, "mean_absolute_difference_as_percent_of_the_mean_size": 15.3, "mean_absolute_difference_in_changes_between_members_as_percent_of_their_mean_size": 14.6}, "RPBE against r²SCAN+rVV10": {"on_each_member's_sign": {"agree": 3, "disagree": 0}, "on_each_pair's_order": {"agree": 3, "disagree": 0}, "mean_difference": 0.613, "mean_absolute_difference_as_percent_of_the_mean_size": 104.0, "mean_absolute_difference_in_changes_between_members_as_percent_of_their_mean_size": 35.4}, "CCSD(T) on a cluster against r²SCAN+rVV10": {"on_each_member's_sign": {"agree": 2, "disagree": 0}, "on_each_pair's_order": {"agree": 1, "disagree": 0}, "mean_difference": 0.315, "mean_absolute_difference_as_percent_of_the_mean_size": 69.2, "mean_absolute_difference_in_changes_between_members_as_percent_of_their_mean_size": 20.0}, "ωB97M-V on a cluster against r²SCAN+rVV10": {"on_each_member's_sign": {"agree": 2, "disagree": 0}, "on_each_pair's_order": {"agree": 1, "disagree": 0}, "mean_difference": 0.2, "mean_absolute_difference_as_percent_of_the_mean_size": 44.0, "mean_absolute_difference_in_changes_between_members_as_percent_of_their_mean_size": 40.0}}}, {"quantity": "the adsorption energy, in eV", "methods_and_checks": [{"for": ["0, (*N)₂(*NH)Si(OH), bond to *N (a back bond)"], "about": "Plane-wave PAW DFT on slabs in VASP 6.6.1, with no zero-point terms. A learned potential proposed the structures, r²SCAN+rVV10 converged them, and any other method is a single point on those. Where 17 saddles from the same search were set against experiments, mostly for small molecules on silicon and metals, r²SCAN+rVV10's energy from the gas was off by 0.38 eV on average (70% of their mean size), and too low in 16. Against seven measured activation energies of eliminations from silanes, halodisilanes and germanes in the gas, r²SCAN+rVV10 with zero-point terms was off by 0.18 eV on average (8%), and missed our mark on the changes between like reactions (0.28 eV off, or about 100% of their mean size). On those molecules ωB97M-V (7%) and CCSD(T) (5%) met our marks. The highest step of one atom's removal didn't predict the measured activation energies of eight whole etches of Si and SiO₂, and missed our mark. Three of those, all by halogens or their atoms, had a stage for which no path to a stable product was found, and the other five were off by 0.8 eV on average (about 80%). These checks, and any counts of repeated searches, are from calculations in our DFT code, another code. The quickest 26 of 28 steps that were searched afresh in both codes had the same sort of outcome, though in one a search found only a part of the path. Their r²SCAN+rVV10 barriers and other energies differed by a mean 0.018 eV (under 2%), and by at most 0.05 eV but for two reaction energies (0.13 and 0.28 eV), whose searches probably found different products. The other 2 weren't compared. RPBE has no dispersion term, so can put a state that dispersion binds, as it does a large adsorbed molecule, far too high. The methods' agreement is therefore also counted without it."}, {"for": ["0, (*N)₂(*NH)Si(OH), bond to *NH (a back bond)", "1, (*N)₂Si(OH)₂, bond to *N (a back bond)"], "about": "Plane-wave PAW DFT on slabs in VASP 6.6.1, with no zero-point terms. A learned potential proposed the structures, r²SCAN+rVV10 converged them, and any other method is a single point on those. Where 17 saddles from the same search were set against experiments, mostly for small molecules on silicon and metals, r²SCAN+rVV10's energy from the gas was off by 0.38 eV on average (70% of their mean size), and too low in 16. Against seven measured activation energies of eliminations from silanes, halodisilanes and germanes in the gas, r²SCAN+rVV10 with zero-point terms was off by 0.18 eV on average (8%), and missed our mark on the changes between like reactions (0.28 eV off, or about 100% of their mean size). On those molecules ωB97M-V (7%) and CCSD(T) (5%) met our marks. The highest step of one atom's removal didn't predict the measured activation energies of eight whole etches of Si and SiO₂, and missed our mark. Three of those, all by halogens or their atoms, had a stage for which no path to a stable product was found, and the other five were off by 0.8 eV on average (about 80%). These checks, and any counts of repeated searches, are from calculations in our DFT code, another code. The quickest 26 of 28 steps that were searched afresh in both codes had the same sort of outcome, though in one a search found only a part of the path. Their r²SCAN+rVV10 barriers and other energies differed by a mean 0.018 eV (under 2%), and by at most 0.05 eV but for two reaction energies (0.13 and 0.28 eV), whose searches probably found different products. The other 2 weren't compared. RPBE has no dispersion term, so can put a state that dispersion binds, as it does a large adsorbed molecule, far too high. The methods' agreement is therefore also counted without it. A value “on a cluster” is a hybrid's on the slab, corrected to the named method on a cluster that is cut from it, and so isn't independent of that hybrid's."}], "members": [{"member": "0, (*N)₂(*NH)Si(OH), bond to *N (a back bond)", "note": "Its own record lists a doubt.", "r²SCAN+rVV10": -0.73, "HSE06-D3(BJ)": -0.68, "rev-vdW-DF2": -0.69, "RPBE": -0.44}, {"member": "0, (*N)₂(*NH)Si(OH), bond to *NH (a back bond)", "note": "Its own record lists a doubt. The bond may stay as a dative one, so this is an addition across it.", "r²SCAN+rVV10": -0.73, "CCSD(T) on a cluster": -0.62, "HSE06-D3(BJ)": -0.67, "rev-vdW-DF2": -0.69, "RPBE": -0.44, "ωB97M-V on a cluster": -0.65}, {"member": "1, (*N)₂Si(OH)₂, bond to *N (a back bond)", "note": "Its own record lists a doubt. In its product the site's dative bond has parted too.", "r²SCAN+rVV10": -0.86, "CCSD(T) on a cluster": -0.72, "HSE06-D3(BJ)": -0.8, "rev-vdW-DF2": -0.81, "RPBE": -0.54, "ωB97M-V on a cluster": -0.76}], "agreement": {"margin": 0.03, "all methods but RPBE and CCSD(T) on a cluster and ωB97M-V on a cluster": {"on_each_member's_sign": {"agree": 3, "disagree": 0}, "on_each_pair's_order": {"agree": 2, "disagree": 0, "too_close_to_tell": 1}}, "all methods": {"on_each_member's_sign": {"agree": 3, "disagree": 0}, "on_each_pair's_order": {"agree": 2, "disagree": 0, "too_close_to_tell": 1}}, "HSE06-D3(BJ) against r²SCAN+rVV10": {"on_each_member's_sign": {"agree": 3, "disagree": 0}, "on_each_pair's_order": {"agree": 2, "disagree": 0, "too_close_to_tell": 1}, "mean_difference": 0.0567, "mean_absolute_difference_as_percent_of_the_mean_size": 7.3, "mean_absolute_difference_in_changes_between_members_as_percent_of_their_mean_size": 7.7}, "rev-vdW-DF2 against r²SCAN+rVV10": {"on_each_member's_sign": {"agree": 3, "disagree": 0}, "on_each_pair's_order": {"agree": 2, "disagree": 0, "too_close_to_tell": 1}, "mean_difference": 0.0433, "mean_absolute_difference_as_percent_of_the_mean_size": 5.6, "mean_absolute_difference_in_changes_between_members_as_percent_of_their_mean_size": 7.7}, "RPBE against r²SCAN+rVV10": {"on_each_member's_sign": {"agree": 3, "disagree": 0}, "on_each_pair's_order": {"agree": 2, "disagree": 0, "too_close_to_tell": 1}, "mean_difference": 0.3, "mean_absolute_difference_as_percent_of_the_mean_size": 38.8, "mean_absolute_difference_in_changes_between_members_as_percent_of_their_mean_size": 23.1}, "CCSD(T) on a cluster against r²SCAN+rVV10": {"on_each_member's_sign": {"agree": 2, "disagree": 0}, "on_each_pair's_order": {"agree": 1, "disagree": 0}, "mean_difference": 0.125, "mean_absolute_difference_as_percent_of_the_mean_size": 15.7, "mean_absolute_difference_in_changes_between_members_as_percent_of_their_mean_size": 23.1}, "ωB97M-V on a cluster against r²SCAN+rVV10": {"on_each_member's_sign": {"agree": 2, "disagree": 0}, "on_each_pair's_order": {"agree": 1, "disagree": 0}, "mean_difference": 0.09, "mean_absolute_difference_as_percent_of_the_mean_size": 11.3, "mean_absolute_difference_in_changes_between_members_as_percent_of_their_mean_size": 15.4}}}, {"quantity": "the reaction energy, in eV", "methods_and_checks": [{"for": ["0, (*N)₂(*NH)Si(OH), bond to *N (a back bond)"], "about": "Plane-wave PAW DFT on slabs in VASP 6.6.1, with no zero-point terms. A learned potential proposed the structures, r²SCAN+rVV10 converged them, and any other method is a single point on those. Where 17 saddles from the same search were set against experiments, mostly for small molecules on silicon and metals, r²SCAN+rVV10's energy from the gas was off by 0.38 eV on average (70% of their mean size), and too low in 16. Against seven measured activation energies of eliminations from silanes, halodisilanes and germanes in the gas, r²SCAN+rVV10 with zero-point terms was off by 0.18 eV on average (8%), and missed our mark on the changes between like reactions (0.28 eV off, or about 100% of their mean size). On those molecules ωB97M-V (7%) and CCSD(T) (5%) met our marks. The highest step of one atom's removal didn't predict the measured activation energies of eight whole etches of Si and SiO₂, and missed our mark. Three of those, all by halogens or their atoms, had a stage for which no path to a stable product was found, and the other five were off by 0.8 eV on average (about 80%). These checks, and any counts of repeated searches, are from calculations in our DFT code, another code. The quickest 26 of 28 steps that were searched afresh in both codes had the same sort of outcome, though in one a search found only a part of the path. Their r²SCAN+rVV10 barriers and other energies differed by a mean 0.018 eV (under 2%), and by at most 0.05 eV but for two reaction energies (0.13 and 0.28 eV), whose searches probably found different products. The other 2 weren't compared. RPBE has no dispersion term, so can put a state that dispersion binds, as it does a large adsorbed molecule, far too high. The methods' agreement is therefore also counted without it."}, {"for": ["0, (*N)₂(*NH)Si(OH), bond to *NH (a back bond)", "1, (*N)₂Si(OH)₂, bond to *N (a back bond)"], "about": "Plane-wave PAW DFT on slabs in VASP 6.6.1, with no zero-point terms. A learned potential proposed the structures, r²SCAN+rVV10 converged them, and any other method is a single point on those. Where 17 saddles from the same search were set against experiments, mostly for small molecules on silicon and metals, r²SCAN+rVV10's energy from the gas was off by 0.38 eV on average (70% of their mean size), and too low in 16. Against seven measured activation energies of eliminations from silanes, halodisilanes and germanes in the gas, r²SCAN+rVV10 with zero-point terms was off by 0.18 eV on average (8%), and missed our mark on the changes between like reactions (0.28 eV off, or about 100% of their mean size). On those molecules ωB97M-V (7%) and CCSD(T) (5%) met our marks. The highest step of one atom's removal didn't predict the measured activation energies of eight whole etches of Si and SiO₂, and missed our mark. Three of those, all by halogens or their atoms, had a stage for which no path to a stable product was found, and the other five were off by 0.8 eV on average (about 80%). These checks, and any counts of repeated searches, are from calculations in our DFT code, another code. The quickest 26 of 28 steps that were searched afresh in both codes had the same sort of outcome, though in one a search found only a part of the path. Their r²SCAN+rVV10 barriers and other energies differed by a mean 0.018 eV (under 2%), and by at most 0.05 eV but for two reaction energies (0.13 and 0.28 eV), whose searches probably found different products. The other 2 weren't compared. RPBE has no dispersion term, so can put a state that dispersion binds, as it does a large adsorbed molecule, far too high. The methods' agreement is therefore also counted without it. A value “on a cluster” is a hybrid's on the slab, corrected to the named method on a cluster that is cut from it, and so isn't independent of that hybrid's."}], "members": [{"member": "0, (*N)₂(*NH)Si(OH), bond to *N (a back bond)", "note": "Its own record lists a doubt. ", "r²SCAN+rVV10": -0.46, "HSE06-D3(BJ)": -0.25, "rev-vdW-DF2": -0.31, "RPBE": 0.0}, {"member": "0, (*N)₂(*NH)Si(OH), bond to *NH (a back bond)", "note": "Its own record lists a doubt. The bond may stay as a dative one, so this is an addition across it. It's to the lowest product found. The path's own is +0.33 eV in r²SCAN+rVV10. ", "r²SCAN+rVV10": 0.26, "HSE06-D3(BJ)": 0.46, "rev-vdW-DF2": 0.35, "RPBE": 0.87}, {"member": "1, (*N)₂Si(OH)₂, bond to *N (a back bond)", "note": "Its own record lists a doubt. It's to the lowest product found. The path's own is -1.98 eV in r²SCAN+rVV10. The lowest product also has Si85–N99 parted, which its energy includes. The last earlier step costs about 1 eV or more in r²SCAN+rVV10, and the values here include the relief of any strain that it left. ", "r²SCAN+rVV10": -2.2, "HSE06-D3(BJ)": -1.95, "rev-vdW-DF2": -1.96, "RPBE": -2.03}], "agreement": {"margin": 0.03, "all methods but RPBE": {"on_each_member's_sign": {"agree": 3, "disagree": 0}, "on_each_pair's_order": {"agree": 3, "disagree": 0}}, "all methods": {"on_each_member's_sign": {"agree": 2, "disagree": 0, "too_close_to_tell": 1}, "on_each_pair's_order": {"agree": 3, "disagree": 0}}, "HSE06-D3(BJ) against r²SCAN+rVV10": {"on_each_member's_sign": {"agree": 3, "disagree": 0}, "on_each_pair's_order": {"agree": 3, "disagree": 0}, "mean_difference": 0.22, "mean_absolute_difference_as_percent_of_the_mean_size": 22.6, "mean_absolute_difference_in_changes_between_members_as_percent_of_their_mean_size": 2.0}, "rev-vdW-DF2 against r²SCAN+rVV10": {"on_each_member's_sign": {"agree": 3, "disagree": 0}, "on_each_pair's_order": {"agree": 3, "disagree": 0}, "mean_difference": 0.16, "mean_absolute_difference_as_percent_of_the_mean_size": 16.4, "mean_absolute_difference_in_changes_between_members_as_percent_of_their_mean_size": 6.1}, "RPBE against r²SCAN+rVV10": {"on_each_member's_sign": {"agree": 2, "disagree": 0, "too_close_to_tell": 1}, "on_each_pair's_order": {"agree": 3, "disagree": 0}, "mean_difference": 0.413, "mean_absolute_difference_as_percent_of_the_mean_size": 42.5, "mean_absolute_difference_in_changes_between_members_as_percent_of_their_mean_size": 17.9}}}]}